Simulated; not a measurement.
{"formula": "Mg2SnO4", "space_group": "Pbam", "property": "relaxed structure and formation energy", "method": {"name": "r²SCAN", "program": "dft", "known_error": "On oxides and halides in our tests, it missed measured formation enthalpies by 0.07 eV per atom and volumes by 1% on average. Its competing phases and elements may have used any of our builds. Put on one zero, their energies agreed within 0.13 meV per atom in nine of ten, but about one magnetic run in fifty ended in another state."}, "notes": ["A learned potential took the relaxation's first steps, and DFT finished it. No distortion of lower symmetry was looked for, except any that an order of spins or orbitals brings, so the crystal may be unstable against one.", "The values with spin–orbit coupling rest on a further run, with no atom moved. All the others leave it out.", "The hull is built from a list of measured and predicted phases of these elements, in the same method. Most of those were relaxed by a learned potential and then loosely by DFT, which in a few left the potential's cell as it was.", "A label such as O1 counts that element's sites, in the structure's order.", "The formation energy is relative to hcp Mg, grey Sn and O₂ molecules.", "The relaxed crystal is itself among the listed phases, one from the Materials Project.", "The gap in r²SCAN is typically 20 to 30% too narrow, by our tests."], "values": {"formation_energy_eV_per_atom": -2.468, "energy_above_hull_meV_per_atom": 43, "cohesive_energy_eV_per_atom": 5.05, "band_gap_eV": 3.74, "gap_is_direct": true, "least_direct_gap_eV": 3.74, "density_g_per_cm3": 4.95, "volume_Å3_per_atom": 11.09, "magnetic_order": "none", "formation_energy_with_spin_orbit_eV_per_atom": -2.464, "band_gap_with_spin_orbit_eV": 3.75, "least_direct_gap_with_spin_orbit_eV": 3.75, "dimensions_of_bonding": 3, "is_polar": false, "nearest_neighbours_Å": {"Mg–O": 2.0, "Sn–O": 2.06}, "neighbours": {"Mg": "6 O at 2.00 to 2.25 Å [MgO₆ octahedron, uneven bonds, angles 79 to 114°]", "Sn": "6 O (2 at 2.06 and 4 at 2.07 Å) [SnO₆ octahedron, angles 84 to 96°]", "O1": "2 Mg at 2.00 and 2.19 Å and 2 Sn at 2.07 Å", "O2": "1 Sn at 2.06 Å and 4 Mg (2 at 2.07 and 2 at 2.25 Å)"}, "shortest_distances_of_other_pairs_Å": {"Mg–Mg": 2.68, "Sn–Sn": 3.07, "Mg–Sn": 3.22}, "lowest_mixture_of_other_formulas": [{"formula": "MgO", "space_group": "Fm-3m", "share_of_atoms": 0.571, "formation_energy_eV_per_atom": -2.973, "structure_is_from": "the Materials Project"}, {"formula": "SnO2", "space_group": "P4_2/mnm", "share_of_atoms": 0.429, "formation_energy_eV_per_atom": -1.869, "structure_is_from": "the Materials Project"}], "energy_above_that_mixture_meV_per_atom": 32}, "measured": ["Measured on Mg2SnO4 (Fd-3m): density 4.74 g/cm³."], "structure": {"cell": {"a": 5.149, "b": 9.828, "c": 3.069}, "sites": [["Mg", "4g", 0.0191, 0.288, 0], ["Sn", "2b", 0, 0, 0.5], ["O", "4g", 0.2097, 0.0886, 0], ["O", "4h", 0.2196, 0.8243, 0.5]], "relaxed_in": "r²SCAN", "before_relaxation": {"source": "a calculated one from the Alexandria database", "space_group": "Pbam", "cell": {"a": 5.214, "b": 9.945, "c": 3.111}, "sites": [["Mg", "4g", 0.0201, 0.2883, 0], ["Sn", "2b", 0, 0, 0.5], ["O", "4g", 0.2094, 0.0894, 0], ["O", "4h", 0.2206, 0.8244, 0.5]]}}, "notes_on_the_results": {"notes": ["Through its 6 O, Mg shares faces with 2 Mg, edges with 2 Mg and 2 Sn, and corners with 4 Mg (Mg–O–Mg 141°) and 4 Sn. Through its 6 O, Sn shares edges with 4 Mg and 2 Sn, and corners with 8 Mg.", "The crystal lies 43 meV per atom above another structure of this formula, one from Alexandria in space group P4_122. That structure has a formation energy of −2.511 eV per atom and 11.5 Å³ per atom, and is listed with 28 atoms in its primitive cell. On its own mesh of k-points, that structure's gap is 3.8 eV in r²SCAN.", "No moments survive from a start with parallel spins.", "The band gap is direct, at Γ."]}, "run_times": {"relaxation_and_ground_state": ["The learned potential PET-MAD, first guess at the structure, which DFT may not use (14 atoms): 10 s on 4 vCPUs (Intel Xeon).", "r²SCAN single point, 3 runs (14 atoms): from 7 s (48 k-points) to 13 s (252 k-points) on 4 vCPUs (AMD EPYC), summing to 33 s.", "r²SCAN relaxation (14 atoms, 64 k-points, 5 steps): 12 s on 4 vCPUs (AMD EPYC).", "r²SCAN single point with band energies (14 atoms, 64 k-points, bands at 100 k-points): 7 s on 16 vCPUs (AMD EPYC).", "r²SCAN single point with band energies (14 atoms, 64 k-points, bands at 11 k-points): 10 s on 4 vCPUs (AMD EPYC).", "r²SCAN+SOC single point with band energies (14 atoms, 48 k-points, bands at 11 k-points): 10 s on 16 vCPUs (AMD EPYC).", "Together these used 8.9 vCPU-minutes."]}}